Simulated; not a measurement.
{"formula": "KFeHBP2O9", "space_group": "P-1", "property": "Bader charges", "method": {"name": "r²SCAN+U (U = 2.5 eV on Fe), with Bader's analysis of the density", "program": "our DFT code", "known_error": "In our tests on over 100 crystals, our DFT code's and VASP's mean charges of an element differed by 0.01 e in the median, and by about 0.3 e at most, in perchlorates, where our DFT code's match a calculation with all the electrons."}, "notes": ["Sites are numbered by element in the order of the structure's list, and are given only where an element's atoms differ by 0.05 e or more.", "A Bader charge is not an oxidation state: in a salt it's usually smaller, and in an alloy it also counts how the atoms share the space.", "Our own script averages the atoms' charges, and gives any maximum of the density on a bond between two like atoms of a non-metal or metalloid to those atoms.", "The remaining notes are on the crystal's structure and ground state.", "In our tests on oxides, the gap in r²SCAN with a U missed measured ones by 0.5 eV on average, and was about as often too wide as too narrow.", "r²SCAN+U can choose the wrong magnetic order, or give one to a crystal that really has none."], "structure": {"cell": {"a": 5.168, "b": 8.07, "c": 8.355, "alpha": 87.28, "beta": 80.22, "gamma": 86.6}, "sites": [["K", "2i", 0.2231, 0.3248, 0.1121], ["Fe", "2i", 0.2329, 0.8037, 0.1904], ["H", "2i", 0.035, 0.8411, 0.4947], ["B", "2i", 0.3788, 0.7361, 0.5534], ["P", "2i", 0.2811, 0.9389, 0.8134], ["P", "2i", 0.2998, 0.4207, 0.6982], ["O", "2i", -0.0082, 0.0055, 0.2241], ["O", "2i", 0.05, 0.3578, 0.798], ["O", "2i", 0.2109, 0.811, 0.4412], ["O", "2i", 0.2298, 0.6047, 0.6519], ["O", "2i", 0.2511, 0.8043, 0.9511], ["O", "2i", 0.3711, 0.325, 0.5381], ["O", "2i", 0.4484, 0.8566, 0.6615], ["O", "2i", 0.4332, 0.0826, 0.8515], ["O", "2i", 0.4715, 0.5907, 0.2077]], "relaxed_in": "r²SCAN+U (U = 2.5 eV on Fe)", "starting_structure": "a calculated one from the Materials Project"}, "values": {"mean_charges_e": {"K": 0.89, "Fe": 2.07, "H": 0.62, "B": 2.46, "P": 3.9, "O": -1.54}, "charges_of_unlike_sites_e": {"O1": -1.52, "O2": -1.53, "O3": -1.38, "O4": -1.62, "O5": -1.51, "O6": -1.61, "O7": -1.61, "O8": -1.52, "O9": -1.53}, "mean_basin_volumes_Å3": {"K": 18.9, "Fe": 7.5, "H": 3.0, "B": 1.1, "P": 2.7, "O": 15.0}}, "ground_state": {"method": "r²SCAN+U", "program": "our DFT code", "energy_above_hull_meV_per_atom": 0, "magnetic_order": "antiferromagnetic"}, "run_times": {"this_property": ["Our DFT code, r²SCAN+U single point with Bader charges (60 atoms, 64 k-points, spin-polarised): 3.4 min on 16 vCPUs (AMD EPYC)."]}}